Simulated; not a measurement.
{"formula": "In3GaO6", "space_group": "R-3", "property": "surface energy and band edges", "of": {"face": "(2 1 -3 4)", "termination": "InO, with InO2 at 0.13 Å beneath it as cut"}, "method": {"name": "r²SCAN on a slab, with HSE06 for the band edges that are marked so", "program": "dft", "known_error": "In our tests on ten faces, ionisation energies were on average 0.4 eV off in HSE06 and 0.8 in r²SCAN, and up to 1.1 and 1.7 too low (MgO), and seven faces' affinities 0.3 and 0.4 eV off on average, and up to 0.9 and 1.2; the surface energy is untested."}, "notes": ["The band edges are the crystal's own, and leave out the face's states in the gap.", "The cut breaks 12.9 In–O (2.13 to 2.25 Å) and 3.2 Ga–O (1.98 to 2.01 Å) bonds per nm², for the two new faces together.", "The slab is bare and stoichiometric. A learned potential (PET-OMat) chose its cut and starting positions, from which r²SCAN relaxed it, with its middle held. A reconstruction may have been missed.", "The remaining notes are on the crystal's structure and ground state.", "The gap of an oxide of Zn, Cd, In or tetravalent Sn in r²SCAN is often half the real one."], "structure": {"cell": {"a": 8.94, "c": 10.578}, "sites": [["In", "18f", 0.0426, 0.2667, 0.2067], ["Ga", "3a", 0, 0, 0], ["Ga", "3b", 0, 0, 0.5], ["O", "18f", 0.0241, 0.2036, 0.4026], ["O", "18f", 0.0268, 0.185, 0.883]], "relaxed_in": "r²SCAN", "starting_structure": "a calculated one from the Alexandria database", "slab": {"atoms": 180, "thickness_A": 17.7, "surface_cell": {"a": 6.25, "b": 19.9, "gamma": 89.2}}}, "values": {"surface_energy_J_per_m2": 1.32, "ionisation_energy_eV": 6.51, "electron_affinity_eV": 4.48, "ionisation_energy_hse06_eV": 7.15, "electron_affinity_hse06_eV": 4.16, "gap_at_face_eV": 0.99, "filled_surface_states_above_valence_top_eV": 0.87, "empty_surface_states_below_conduction_bottom_eV": 0.17, "tensile_surface_stress_averaged_over_directions_N_per_m": 1.1, "outer_atoms_move_out_from_slab_middle_A": {"O": 0.03, "In": -0.32}}, "ground_state": {"method": "r²SCAN", "program": "dft", "energy_above_hull_meV_per_atom": 20, "magnetic_order": "none"}, "run_times": {"this_property": ["The learned potential PET-OMat, first guess at the structure, which DFT may not use (20 atoms): 11 s on 4 vCPUs (Intel Xeon).", "The learned potential PET-OMat, screening and relaxations of candidate slabs, 5 runs: from 2.0 min (at most 128 atoms, 1 face) to 5.5 min (at most 128 atoms, 13 faces) on 16 vCPUs, summing to 16 min.", "r²SCAN relaxation in a fixed cell, 6 runs (cell with vacuum): from 25 s (60 atoms, 6 k-points, 5 steps) to 2.3 min (120 atoms, 4 k-points, 8 steps) on 16 vCPUs (AMD EPYC), summing to 6.8 min.", "r²SCAN single point, 18 runs: from 14 s (40 atoms, 36 k-points) to 8.1 min (100 atoms, 63 k-points, cell with vacuum) on 16 vCPUs, summing to 31 min.", "r²SCAN single point, 3 runs (20 atoms): from 9 s (4×4×4 k-mesh) to 19 s (104 k-points) on 4 vCPUs, summing to 45 s.", "r²SCAN single point with band energies, 3 runs (cell with vacuum): from 96 s (100 atoms, 12 k-points, bands at 20 k-points) to 4.0 min (180 atoms, 8 k-points, bands at 11 k-points) on 16 vCPUs (AMD EPYC), summing to 7.4 min.", "r²SCAN single point with band energies, 2 runs (20 atoms, bands at 1 k-point): 8 s (54 k-points) and 10 s (32 k-points) on 4 vCPUs (AMD EPYC).", "HSE06 single point with band energies (20 atoms, 54 k-points, bands at 2 k-points): 40 s on 16 vCPUs (Intel Xeon).", "HSE06 single point, 2 runs (cell with vacuum): 24 min (80 atoms, 4 k-points) and 42 min (120 atoms, 2 k-points) on 32 vCPUs (AMD EPYC).", "HSE06 single point (60 atoms, 4 k-points, cell with vacuum): 10 min on 16 vCPUs (AMD EPYC).", "Together these used 55 vCPU-hours.", "These runs were for 6 cuts of its faces together."]}}